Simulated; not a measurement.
{"formula": "BaAg2O2", "space_group": "I4_1/amd", "property": "point defect", "of": {"defect": "Ag vacancy"}, "method": {"name": "HSE06 supercell at one k-point, with the atoms held where r²SCAN left them after a search in PBEsol, and corrected for its size", "program": "VASP 6.6.1, with our DFT code for the band gap and the permittivities, and pydefect 0.10.1 for the correction", "known_error": "This sort of defect wasn't checked systematically, but donors' levels deeper than 0.1 eV were 0.3 eV from measured ones on average, and anion vacancies' 0.5 eV; it binds localised holes less deeply than our study in r²SCAN, by up to 2 eV in the widest gaps."}, "notes": ["Charges from +3 to −1 were calculated, in a supercell of 50 atoms whose images lie 10.7 Å apart. There, at one mean-value k-point, away from Γ, VASP relaxed 14 defect structures with PBEsol, and then, with r²SCAN, the best at each charge that the defect held. A relaxation stops, often at its first step in the second functional, once it is predicted to gain under 4 meV more in the first or 8 meV in the second, and that gain is counted. One that runs out of steps may have up to 50 meV left. The size correction (after Kumagai and Oba) uses a static permittivity of 10.4 to 19.9 by axis.", "Only the nearest neighbours are listed, so longer bonds may be left out.", "The remaining notes are on the crystal's structure and ground state.", "r²SCAN puts Cu's and Ag's filled d levels too high, so such a compound's gap is typically 0.8 to 1.5 eV too narrow, and can close."], "caution": "Some of these results are doubtful; see the notes after them.", "structure": {"origin_choice": 2, "cell": {"a": 5.856, "c": 10.813}, "sites": [["Ag", "8c", 0, 0, 0], ["Ba", "4b", 0, 0.25, 0.375], ["O", "8e", 0, 0.25, 0.1363]], "relaxed_in": "r²SCAN", "starting_structure": "a calculated one from the Materials Project"}, "values": {"host_band_gap_eV": 3.06, "stable_charges": [1, 0, -1], "transition_levels": [{"charges": "+1/0", "above_valence_band_eV": 0.24, "below_conduction_band_eV": 2.82}, {"charges": "0/-1", "above_valence_band_eV": 0.4, "below_conduction_band_eV": 2.66}]}, "ground_state": {"method": "r²SCAN", "program": "our DFT code", "energy_above_hull_meV_per_atom": 17, "magnetic_order": "none"}, "notes_on_the_results": {"notes": ["VASP then ran HSE06 on three of the defect's structures and on the perfect cell, with the atoms held. Those are the states that were stable in r²SCAN or might become so, and the hybrid hasn't tested any other charge. The valence-band top is the perfect cell's highest level, moved by r²SCAN's step from its k-point to the true top, and the gap of 3.1 eV is HSE06's by our DFT code.", "As the Fermi level rises through the gap, the defect's charge goes from +1 to 0, then −1. (+1/0) lies 0.24 eV above the valence-band top and 2.82 eV below the conduction-band bottom. (0/−1) lies 0.40 eV above the valence-band top and 2.66 eV below the conduction-band bottom.", "Counting from the valence-band top, the study from r²SCAN's energies, in the same gap, has (+1/0) unsettled at 0.20 eV; (0/−1) at 0.47 eV. That study's energy at a charge of 0 isn't plain r²SCAN's, whose self-interaction tends to spread a carrier. The trapped hole's energy is taken from its orbital, as calculated in the same structure without that carrier.", "At a charge of −1, its 2 nearest O (at first 2.08 Å away) move about 0.15 Å outwards. At a charge of 0, with one unpaired electron and 61% of the atoms' spin on one O, its 2 nearest O (at first 2.08 Å away) move about 0.1 Å outwards. At a charge of +1, one O atom nearby moves 1.3 Å towards the site, and then has 1 O at 1.53 Å, while one other O atom moves 1.3 Å towards the site.", "At a charge of +1, HSE06 leaves a force of 0.9 eV/Å, net of any in the perfect cell, on an atom, so that state might gain up to some tenths of an eV by relaxing. With self-interaction taken out, the study in r²SCAN traps a hole 0.47 eV from the valence-band top, at a charge of 0. Methods can differ by half an eV or more on such a carrier, even on one structure.", "The charge 0 is stable by only 0.08 eV, which is within this method's error, so it may not be stable at all. HSE06 often makes so wide a gap too narrow, by a few tenths of an eV or, in the widest, by over 2 eV, so levels may lie further from one edge or both than is given, and one just inside the true gap may be missed."]}, "run_times": {"this_property": ["Our DFT code, r²SCAN single point (10 atoms, 75 k-points): 5 s on 4 vCPUs (Intel Xeon Platinum 8488C).", "Our DFT code, HSE06 single point (10 atoms, 75 k-points): 20 s on 16 vCPUs (AMD EPYC).", "Our DFT code, r²SCAN single point with band energies (10 atoms, 5×5×5 k-mesh, bands at 4 k-points): 8 s on 4 vCPUs (AMD EPYC).", "Our DFT code, r²SCAN DFPT Γ-point phonons, permittivity and Born charges with their ground state (10 atoms, 75 k-points, further k-points of its own for the field's response): 18 s on 16 vCPUs (AMD EPYC).", "pydefect, finite-size charge corrections, 19 runs: 2 to 3 s each on 4 vCPUs, summing to 51 s.", "Its runs, timed or not, include those on the perfect crystal, and the semilocal search for the defect's structures."]}}